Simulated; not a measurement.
{"formula": "ZnMnS2", "space_group": "P3m1", "property": "electric field gradients and quadrupole couplings", "method": {"name": "r²SCAN", "program": "dft", "known_error": "In our tests on 74 crystals, none a known magnet or with a U, 83 quadrupole couplings lay typically 10% from the measured ones, but small ones can be far off, and in four salts with nearly degenerate d orbitals Fe's Mössbauer splittings were mostly 1.6 to 3 times too large."}, "notes": ["The gradients are for atoms at rest. Vzz is the tensor's principal value of largest size. A coupling is the size of eQVzz/h, for the isotope's tabulated quadrupole moment Q (Stone, IAEA, INDC(NDS)-0833, 2021). A site's number counts its element's sites in the structure's order.", "The gradients are those of the magnetic state, whose order, uneven filling of the orbitals or slight distortion can give a site a gradient or an asymmetry that the structure's symmetry forbids. Where it makes a site's atoms differ, the largest is given. An NQR line leaves out the hyperfine field of that order, which would split it.", "The remaining notes are on the crystal's structure and ground state.", "r²SCAN can choose the wrong magnetic order, or give one to a crystal that really has none."], "caution": "The crystal's structure or ground state is in some doubt; see the notes after the results.", "structure": {"cell": {"a": 3.851, "c": 6.393}, "sites": [["Zn", "1a", 0, 0, 0], ["Mn", "1b", "1/3", "2/3", 0.4988], ["S", "1a", 0, 0, 0.6338], ["S", "1b", "1/3", "2/3", 0.1204]], "relaxed_in": "r²SCAN", "starting_structure": "a calculated one from the Materials Project"}, "values": {"sites": {"Zn": {"Vzz_1e21_V_per_m2": 0.138, "asymmetry": 0.53, "isotope": "67Zn", "quadrupole_coupling_size_MHz": 0.407, "highest_NQR_line_MHz": 0.116}, "Mn": {"Vzz_1e21_V_per_m2": -0.52, "asymmetry": 0.66, "Vzz_axis": "at 17° to its shortest bond (to S)", "isotope": "55Mn", "quadrupole_coupling_size_MHz": 4.17, "highest_NQR_line_MHz": 1.17}, "S1": {"Vzz_1e21_V_per_m2": 2.97, "asymmetry": 0.06, "isotope": "33S", "quadrupole_coupling_size_MHz": 4.99, "highest_NQR_line_MHz": 2.5}, "S2": {"Vzz_1e21_V_per_m2": -2.67, "asymmetry": 0.05, "isotope": "33S", "quadrupole_coupling_size_MHz": 4.47, "highest_NQR_line_MHz": 2.24}}}, "ground_state": {"method": "r²SCAN", "program": "dft", "energy_above_hull_meV_per_atom": 17, "magnetic_order": "antiferromagnetic"}, "notes_on_the_results": {"notes": ["By Löwdin's projections, Mn's d orbitals hold 5.37 electrons, and dxy + dx²−y² − (dxz + dyz)/2 − dz² is −0.01, with z along the axis of Vzz. These counts move charge from anions to cations, so they compare only between sites with like neighbours, and to about 0.03 electron. A positive imbalance makes Vzz more positive, but uneven p orbitals, which aren't counted, often outweigh it.", "The remaining notes are on the crystal's structure and ground state.", "A non-collinear magnetic order, of which none was calculated, is likely to be lower.", "In its magnetic order, a distortion strains the crystal by up to 0.2% and shifts atoms by up to 0.02 Å, which is averaged out in the structure that is given.", "Without a U, the gap in r²SCAN of a compound with moments on an open d shell can be several times too narrow."]}, "run_times": {"this_property": ["r²SCAN single point with electric field gradients (16 atoms, 144 k-points, spin-polarised): 17 s on 16 vCPUs (AMD EPYC).", "r²SCAN single point (16 atoms, 144 k-points, spin-polarised): 38 s on 16 vCPUs (AMD EPYC).", "Together these used 15 vCPU-minutes."]}}